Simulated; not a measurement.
{"formula": "Cu2MoO4(SeO3)", "space_group": "P2_1/c", "property": "relaxed structure and formation energy", "method": {"name": "r²SCAN+rVV10", "program": "dft", "known_error": "On layered crystals in our tests, it missed measured formation enthalpies by 0.08 eV per atom and volumes by 1.9% on average. Its competing phases and elements may have used any of our builds. Put on one zero, their energies agreed within 0.13 meV per atom in nine of ten, but about one magnetic run in fifty ended in another state."}, "notes": ["A learned potential took the relaxation's first steps, and DFT finished it. No distortion of lower symmetry was looked for, except any that an order of spins or orbitals brings, so the crystal may be unstable against one.", "The hull is built from a list of measured and predicted phases of these elements, in the same method. Most of those were relaxed by a learned potential and then loosely by DFT, which in a few left the potential's cell as it was.", "In our tests the cohesive energies of 22 transition metals missed by 0.4 eV per atom on average, and a compound carries its elements' errors in proportion.", "A label such as Cu1 counts that element's sites, in the structure's order.", "The formation energy is relative to fcc Cu, bcc Mo, trigonal Se and O₂ molecules.", "Our list of phases has no other structure of this formula, so none was compared.", "r²SCAN binds monovalent Cu in oxides too weakly against divalent Cu and the metal, by about 0.1 eV for each Cu atom in our test against measurement. So it makes Cu₂O unstable against CuO and Cu, though the real one is stable.", "Without a U, the gap in r²SCAN+rVV10 of a compound with moments on an open d shell can be several times too narrow.", "r²SCAN+rVV10 can choose the wrong magnetic order, or give one to a crystal that really has none."], "structure": {"cell": {"a": 8.055, "b": 8.986, "c": 8.349, "beta": 104.83}, "sites": [["Cu", "4e", 0.1858, 0.008, 0.4728], ["Cu", "4e", 0.1882, 0.0073, 0.1192], ["Mo", "4e", 0.3792, 0.7082, 0.343], ["Se", "4e", 0.184, 0.1736, 0.7952], ["O", "4e", 0.0645, 0.1146, 0.6065], ["O", "4e", 0.0646, 0.109, 0.9222], ["O", "4e", 0.1129, 0.1418, 0.2788], ["O", "4e", 0.2832, 0.6053, 0.8206], ["O", "4e", 0.3192, 0.6022, 0.16], ["O", "4e", 0.3275, 0.6075, 0.5047], ["O", "4e", 0.3995, 0.2295, 0.1071]], "relaxed_in": "r²SCAN+rVV10", "before_relaxation": {"source": "a measured one from the Crystallography Open Database", "space_group": "P2_1/c", "cell": {"a": 8.148, "b": 9.023, "c": 8.392, "beta": 104.68}, "sites": [["Cu", "4e", 0.1839, 0.0068, 0.4723], ["Cu", "4e", 0.1865, 0.0069, 0.1187], ["Mo", "4e", 0.3781, 0.7088, 0.3425], ["Se", "4e", 0.1818, 0.1721, 0.7946], ["O", "4e", 0.0654, 0.1135, 0.608], ["O", "4e", 0.0661, 0.1081, 0.9211], ["O", "4e", 0.1193, 0.1445, 0.2803], ["O", "4e", 0.2811, 0.6061, 0.8195], ["O", "4e", 0.317, 0.6051, 0.1613], ["O", "4e", 0.3247, 0.6098, 0.501], ["O", "4e", 0.4037, 0.2288, 0.1073]]}}, "values": {"formation_energy_eV_per_atom": -1.281, "energy_above_hull_meV_per_atom": 19, "cohesive_energy_eV_per_atom": 4.64, "band_gap_eV": 1.21, "gap_is_direct": false, "least_direct_gap_eV": 1.22, "density_g_per_cm3": 4.71, "volume_Å3_per_atom": 13.28, "magnetic_order": "antiferromagnetic", "kind_of_order_is_decided_in_this_method": true, "net_moment_μB_per_formula_unit": 0.0, "dimensions_of_bonding": 2, "is_polar": false, "nearest_neighbours_Å": {"Se–O": 1.71, "Mo–O": 1.73, "Cu–O": 1.92}, "neighbours": {"Cu1": "5 O (4 at 1.92 to 1.98 and 1 at 2.24 Å) [distorted CuO₅ square pyramid]", "Cu2": "6 O (5 at 1.92 to 2.24 and 1 at 2.64 Å)", "Mo": "4 O (1 at 1.73, 2 at 1.76 and 1 at 1.84 Å) [MoO₄ tetrahedron]", "Se": "3 O (2 at 1.71 and 1 at 1.75 Å) [SeO₃ trigonal pyramid]", "O1 and O2": "1 Se at 1.71 Å and 2 Cu (1 at 1.92 and 1 at 2.24 Å)", "O3": "1 Se at 1.75 Å and 2 Cu at 1.98 and 2.00 Å", "O4": "1 Mo at 1.84 Å and 2 Cu at 1.94 Å", "O5 and O6": "1 Mo at 1.76 Å and 1 Cu at 1.93 to 1.95 Å (Mo–O–Cu 158 to 163°)", "O7": "1 Mo at 1.73 Å and 1 Cu at 2.64 Å (Mo–O–Cu 123°)"}, "shortest_distances_of_other_pairs_Å": {"Cu–Cu": 2.96, "Cu–Mo": 3.41}, "lowest_mixture_of_other_formulas": [{"formula": "CuMoO4", "space_group": "P-1", "share_of_atoms": 0.545, "formation_energy_eV_per_atom": -1.69, "structure_is_from": "the Materials Project"}, {"formula": "CuSeO3", "space_group": "Pbca", "share_of_atoms": 0.455, "formation_energy_eV_per_atom": -0.832, "structure_is_from": "the Materials Project"}], "energy_above_that_mixture_meV_per_atom": 19}, "measured": ["Measured at an unlisted temperature: a = 8.148 Å, b = 9.023 Å, c = 8.392 Å and β = 104.68° (Zhang et al., Inorganic Chemistry, 2009; COD 4303895). The relaxed volume is 2.1% smaller. In the measured cell, the relaxed fractional coordinates put every atom within 0.06 Å of its measured place.", "Measured: density 4.607 g/cm³ (calculated from unit cell, X-ray).", "Measured: volume 13.56 Å³/atom (293 K, diffraction)."], "notes_on_the_results": {"notes": ["Through its 5 O, Cu1 shares edges with 2 Cu, and corners with 2 Mo and 3 Se. Through its 6 O, Cu2 shares edges with 2 Cu, and corners with 3 Mo and 3 Se. Through its 4 O, Mo shares corners with 5 Cu. Through its 3 O, Se shares corners with 6 Cu.", "The strongest bonds, judged by their lengths, form layers, and the shortest contact between those is Cu–O at 2.64 Å.", "The relaxed crystal is itself among the listed phases, one from the Materials Project, and the Materials Project or the COD lists a sample in its space group.", "The band gap is indirect, from the zone-boundary point k = (0.5, 0, 0) to Γ. The least direct gap lies at the zone-boundary point k = (0.5, 0, 0). Here k is in the reciprocal axes of the conventional cell."]}, "run_times": {"relaxation_and_ground_state": ["The learned potential PET-MAD, first guess at the structure, which DFT may not use (44 atoms): 14 s on 4 vCPUs (AMD EPYC).", "r²SCAN+rVV10 single point, 57 runs: from 18 s (44 atoms, 36 k-points, light settings) to 75 s (88 atoms, 20 k-points, spin-polarised, light settings) on 16 vCPUs (AMD EPYC), summing to 46 min.", "r²SCAN+rVV10 relaxation, 8 runs (44 atoms, spin-polarised): from 45 s (16 k-points, 7 steps) to 2.9 min (72 k-points, 2 steps) on 16 vCPUs (AMD EPYC), summing to 11 min.", "r²SCAN+rVV10 single point with band energies, 2 runs (44 atoms, 72 k-points, spin-polarised): 2.0 min (bands at 46 k-points) and 2.6 min (bands at 96 k-points) on 16 vCPUs (AMD EPYC).", "Together these used 16 vCPU-hours."]}}